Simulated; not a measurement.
{"material": "amorphous SiO₂/largely crystalline HfO₂ with an oxide layer of 75% Ce and 25% Eu", "family": "dipole layers between amorphous silica and largely crystalline hafnia", "design": {"dopant": "Eu", "codopant": "Ce", "share": 75}, "added_cations_1e14_per_cm2": {"Ce": 5.44, "Eu": 1.81}, "method": "Learned potentials made this structure. NEP89 quenched the two films, and PET-MAD relaxed them, and then, with every mass set to 25 u, melted the middle of the stack at 5000 K, held it at 3200 K for 4.5 ps, cooled it to 1400 K in 9 ps and then to 100 K, and relaxed it. r²SCAN in VASP at 420 eV (PAW, Γ point, dipole correction) then relaxed it for up to 12 steps, towards 0.12 eV/Å. Atoms tagged 0 stayed where the potentials put them, and those tagged 2 moved as one body. A threshold shift is the vacuum step of a blank, which is the same stack with a layer of HfO₂, less this stack's. The learned potential is poor for open 4f shells, so it melted Y in place of Eu, and only the DFT relaxation tells the two apart. There Eu is trivalent, with its 4f electrons held in the core, so their levels are left out of the gap. Our DFT code has no PAW file of Eu, Gd or Yb with 4f in the core, so VASP calculated these cells. The undoped ones are our DFT code's.", "check_against_measurements": "This method missed its check: for six elements, differences between mean shifts were 0.32 V off, where 0.25 was allowed and predicting no change gives 0.44. That supports a large change's direction, and not its size. The other quantities are unchecked. No measured shift was compared for Ce. No measured shift was compared for Eu.", "limits": "There is no silicon channel, gate metal or fixed charge, and the layer was put at the interface by hand. The potentials have no explicit long-range electrostatics. PET-MAD's energies favour large dipoles more than r²SCAN's do, so it probably exaggerates differences between layers. The slab's free faces can set its gap. The melt's height is fixed by an assumed volume for each oxide, which the added thickness mostly repeats.", "note": "This is one small glass. Its step scatters from glass to glass by 0.6 to 1.2 V, depending on the layer, so only the mean of many is a prediction. A state's shares are of its weight inside VASP's PAW spheres, and another division would give other shares.", "zero_of_the_shifts": "The blank only adds HfO₂ to HfO₂, which should shift nothing, yet its vacuum step lies 0.26 ± 0.05 V from that of the stack with no layer, for an unknown cause. So the zero of these shifts is unsure by about that much, and those from the blank were mostly more negative than the measured ones.", "threshold_shift_of_all_cells_V": {"mean": -0.483, "standard_error": 0.062, "cells": 123, "mean_from_the_stack_with_no_layer": -0.203}, "r2SCAN": {"vacuum_step_hafnia_less_silica_eV": -1.419, "slab_gap_eV": 1.606, "highest_filled_state_shares": {"Si": 0.0, "O": 0.88, "Hf": 0.03, "Ce": 0.06, "Eu": 0.03}, "lowest_empty_state_shares": {"Si": 0.0, "O": 0.01, "Hf": 0.0, "Ce": 0.99, "Eu": 0.0}, "threshold_shift_V": -0.061, "largest_force_left_eV_per_angstrom": 0.292, "dopants": {"Ce": {"effective_coordination_number": 5.74, "oxygen_bond_angstrom": 2.276, "share_of_its_oxygens_on_Si": 0.41, "share_of_its_oxygens_on_Hf": 0.52}, "Eu": {"effective_coordination_number": 6.2, "oxygen_bond_angstrom": 2.347, "share_of_its_oxygens_on_Si": 0.5, "share_of_its_oxygens_on_Hf": 0.33}}, "Si_O_Si_bridges": 41, "oxygens_on_one_Si": 14, "O_O_bonds": 0}, "structure_from_the_learned_potentials": {"cell_angstrom": [10.5, 10.5, 30.0], "elements": "Si O Si O O O O O O Si O O Si O O O Si O O O Si O O O Si O O O O O Si O Si Si Si Si Si Si O O O O O Si Si O O O Si O O Si O Si Si O O Si O Si O O O O Si O O O O O Si O O Hf O O O O O O O O Hf Hf O Hf O O Hf O O O O O O O O O Hf Hf Hf Hf Hf Hf Hf O Hf O O O O O Hf Hf Hf Hf O O O Hf O O O Hf O O O Hf O O O O O Hf Hf O O O O Hf O Hf O O Ce Ce O Ce O O Ce O O Eu O O O O Ce Eu Ce O O O O O O", "tags": "00101001100001000111111100000101000011100011011011010110011001000110111021122122111211212121211222121211122111121121221122221122221212211212122111111111111111111111111", "positions_angstrom": [[4.132, 8.754, 6.164], [2.688, 8.373, 5.462], [9.71, 8.18, 13.562], [7.721, 10.191, 6.525], [8.3, 7.792, 12.831], [3.812, 10.216, 6.771], [1.936, 1.716, 6.282], [3.86, 2.952, 10.322], [4.906, 9.604, 11.848], [5.612, 3.394, 6.875], [0.353, 2.418, 8.372], [10.269, 0.332, 6.878], [8.254, 7.881, 8.699], [9.099, 2.657, 10.532], [8.756, 3.938, 8.134], [3.432, 5.638, 8.582], [9.342, 2.672, 8.965], [1.334, 2.399, 10.549], [0.673, 5.076, 17.229], [8.03, 3.098, 12.732], [4.473, 8.104, 11.367], [7.991, 5.479, 11.751], [7.948, 0.65, 12.077], [1.639, 6.536, 10.529], [0.407, 1.832, 6.833], [3.043, 1.366, 8.551], [9.001, 9.326, 8.682], [4.945, 4.82, 6.452], [0.233, 7.231, 5.783], [0.46, 7.871, 12.523], [9.237, 6.753, 6.222], [3.777, 7.843, 9.888], [8.638, 3.799, 6.507], [2.546, 6.866, 9.207], [3.883, 5.871, 7.027], [1.753, 7.31, 6.309], [1.783, 6.96, 12.155], [6.674, 3.765, 16.002], [3.054, 0.609, 11.146], [9.83, 2.774, 6.006], [2.514, 5.866, 6.132], [5.71, 3.415, 8.48], [2.232, 3.003, 12.857], [0.827, 2.838, 12.024], [7.04, 8.724, 6.306], [8.072, 9.244, 17.501], [1.911, 5.778, 13.265], [8.46, 1.379, 8.487], [5.417, 3.367, 10.095], [1.588, 10.106, 15.492], [4.424, 7.41, 7.052], [8.906, 4.513, 12.663], [5.634, 8.903, 5.501], [7.485, 7.019, 11.653], [7.821, 2.062, 11.402], [9.16, 6.843, 7.845], [8.917, 5.226, 5.794], [2.772, 1.79, 10.094], [7.997, 7.472, 10.193], [3.354, 1.25, 6.983], [6.888, 8.104, 7.827], [9.181, 5.13, 14.107], [7.098, 3.296, 6.21], [4.581, 2.198, 6.471], [8.854, 0.055, 7.637], [6.516, 2.252, 10.503], [0.264, 3.32, 15.228], [1.863, 7.658, 7.929], [5.437, 4.478, 11.284], [5.867, 7.259, 11.661], [4.087, 0.408, 12.411], [8.114, 7.74, 5.559], [9.209, 1.502, 24.484], [8.968, 0.001, 20.252], [7.998, 4.984, 20.861], [6.4, 1.5, 24.534], [9.21, 5.004, 24.482], [2.899, 8.468, 20.915], [1.47, 3.251, 22.722], [3.965, 8.501, 24.485], [5.377, 9.369, 17.747], [5.409, 8.331, 20.471], [3.757, 2.792, 17.004], [0.004, 10.249, 24.111], [7.514, 2.328, 15.883], [4.128, 3.214, 20.43], [3.96, 1.507, 24.48], [5.667, 3.631, 17.368], [7.838, 1.502, 23.011], [9.969, 1.05, 15.952], [4.001, 6.75, 22.525], [8.158, 6.608, 18.776], [9.216, 8.503, 24.485], [6.822, 10.224, 19.718], [2.861, 4.958, 20.906], [3.957, 5.005, 24.486], [6.399, 5.0, 24.535], [3.995, 3.258, 22.525], [6.918, 5.001, 18.7], [5.254, 6.751, 24.111], [6.863, 8.278, 18.833], [2.589, 5.002, 23.009], [9.415, 3.128, 20.446], [9.276, 6.545, 20.45], [4.338, 6.552, 20.3], [6.72, 3.252, 22.722], [0.007, 6.751, 24.106], [8.278, 3.482, 18.807], [10.494, 1.382, 20.726], [0.051, 4.86, 20.565], [10.165, 7.478, 15.002], [9.246, 3.25, 22.528], [1.462, 5.05, 19.105], [1.474, 1.181, 19.331], [7.837, 5.002, 23.011], [1.796, 8.375, 19.212], [9.249, 10.25, 22.527], [1.151, 5.002, 24.532], [7.706, 4.809, 16.682], [4.559, 10.168, 20.401], [1.15, 1.5, 24.538], [6.406, 8.503, 24.536], [6.724, 10.25, 22.719], [5.25, 3.252, 24.109], [5.42, 4.719, 20.199], [4.948, 1.788, 12.698], [6.725, 6.753, 22.724], [5.257, 10.25, 24.109], [1.473, 10.252, 22.723], [4.0, 10.248, 22.528], [8.001, 1.634, 20.984], [9.25, 6.753, 22.525], [5.628, 6.635, 18.604], [2.592, 8.503, 23.011], [2.586, 1.502, 23.012], [9.49, 9.661, 14.174], [8.833, 1.069, 18.47], [1.476, 6.753, 22.717], [4.801, 1.139, 16.586], [0.0, 3.25, 24.111], [2.77, 1.562, 20.858], [7.842, 8.502, 23.012], [1.157, 8.5, 24.534], [2.903, 6.595, 18.928], [1.617, 1.522, 14.664], [0.625, 5.438, 15.039], [3.115, 3.352, 15.281], [4.352, 3.776, 13.081], [0.369, 9.9, 19.217], [0.398, 6.994, 19.386], [9.627, 2.946, 17.045], [3.072, 3.643, 18.734], [3.064, 10.158, 19.019], [8.689, 1.186, 14.019], [1.878, 8.471, 17.237], [0.496, 2.999, 18.912], [0.103, 1.68, 12.935], [8.391, 8.459, 20.684], [6.75, 0.804, 17.834], [10.163, 9.352, 16.397], [3.442, 9.852, 16.641], [5.085, 1.589, 19.666], [10.411, 4.187, 12.061], [3.321, 0.204, 13.82], [3.233, 7.685, 12.345], [5.815, 4.106, 14.692], [2.211, 1.46, 17.319]]}, "structure_after_r2SCAN": {"cell_angstrom": [10.5, 10.5, 30.0], "elements": "Si O Si O O O O O O Si O O Si O O O Si O O O Si O O O Si O O O O O Si O Si Si Si Si Si Si O O O O O Si Si O O O Si O O Si O Si Si O O Si O Si O O O O Si O O O O O Si O O Hf O O O O O O O O Hf Hf O Hf O O Hf O O O O O O O O O Hf Hf Hf Hf Hf Hf Hf O Hf O O O O O Hf Hf Hf Hf O O O Hf O O O Hf O O O Hf O O O O O Hf Hf O O O O Hf O Hf O O Ce Ce O Ce O O Ce O O Eu O O O O Ce Eu Ce O O O O O O", "tags": "00101001100001000111111100000101000011100011011011010110011001000110111021122122111211212121211222121211122111121121221122221122221212211212122111111111111111111111111", "positions_angstrom": [[4.132, 8.754, 6.164], [2.688, 8.373, 5.462], [9.711, 7.818, 13.58], [7.721, 10.191, 6.525], [8.308, 7.48, 12.822], [3.812, 10.216, 6.771], [1.936, 1.716, 6.282], [3.884, 2.857, 10.389], [5.02, 9.418, 11.797], [5.612, 3.394, 6.875], [0.353, 2.418, 8.372], [10.269, 0.332, 6.878], [8.254, 7.881, 8.699], [9.079, 2.658, 10.522], [8.756, 3.938, 8.134], [3.432, 5.638, 8.582], [9.342, 2.672, 8.965], [1.36, 2.259, 10.55], [0.74, 4.436, 17.096], [8.004, 2.864, 12.686], [4.525, 7.934, 11.343], [8.054, 5.252, 11.611], [8.004, 0.44, 11.824], [1.678, 6.444, 10.524], [0.407, 1.832, 6.833], [3.043, 1.366, 8.551], [9.001, 9.326, 8.682], [4.945, 4.82, 6.452], [0.233, 7.231, 5.783], [0.489, 7.551, 12.578], [9.237, 6.753, 6.222], [3.787, 7.801, 9.884], [8.638, 3.799, 6.507], [2.546, 6.866, 9.207], [3.883, 5.871, 7.027], [1.753, 7.31, 6.309], [1.862, 6.753, 12.156], [6.815, 3.201, 15.902], [3.133, 0.449, 11.081], [9.83, 2.774, 6.006], [2.514, 5.866, 6.132], [5.71, 3.415, 8.48], [2.266, 2.758, 12.879], [0.871, 2.602, 12.049], [7.04, 8.724, 6.306], [7.922, 8.532, 17.202], [2.063, 5.522, 13.203], [8.46, 1.379, 8.487], [5.428, 3.284, 10.082], [1.656, 9.53, 15.363], [4.424, 7.41, 7.052], [8.874, 4.273, 12.606], [5.634, 8.903, 5.501], [7.509, 6.792, 11.581], [7.816, 1.908, 11.297], [9.16, 6.843, 7.845], [8.917, 5.226, 5.794], [2.808, 1.69, 10.102], [8.014, 7.391, 10.179], [3.354, 1.25, 6.983], [6.888, 8.104, 7.827], [9.083, 4.918, 14.051], [7.098, 3.296, 6.21], [4.581, 2.198, 6.471], [8.854, 0.055, 7.637], [6.495, 2.125, 10.438], [0.282, 2.99, 14.969], [1.863, 7.658, 7.929], [5.476, 4.349, 11.313], [5.89, 7.041, 11.612], [4.16, 0.192, 12.337], [8.114, 7.74, 5.559], [9.417, 0.697, 24.218], [9.184, -0.809, 20.042], [8.189, 4.195, 20.591], [6.608, 0.695, 24.268], [9.418, 4.2, 24.216], [3.161, 7.653, 20.584], [1.678, 2.446, 22.457], [4.173, 7.696, 24.219], [5.31, 8.694, 18.02], [5.679, 7.495, 20.36], [4.008, 2.052, 16.837], [0.212, 9.444, 23.845], [7.628, 1.778, 15.692], [4.281, 2.425, 20.198], [4.168, 0.702, 24.214], [5.853, 2.95, 17.271], [8.045, 0.697, 22.746], [10.193, 0.694, 15.797], [4.209, 5.945, 22.26], [8.333, 5.865, 18.604], [9.424, 7.698, 24.219], [7.074, 9.445, 19.567], [3.031, 4.173, 20.662], [4.165, 4.2, 24.22], [6.607, 4.195, 24.27], [4.203, 2.453, 22.26], [7.099, 4.25, 18.659], [5.462, 5.946, 23.845], [7.021, 7.516, 18.674], [2.797, 4.197, 22.744], [9.61, 2.333, 20.212], [9.496, 5.779, 20.219], [4.503, 5.795, 20.087], [6.928, 2.447, 22.456], [0.215, 5.946, 23.841], [8.369, 2.603, 18.62], [10.686, 0.585, 20.471], [0.22, 4.083, 20.322], [10.14, 7.097, 15.011], [9.454, 2.445, 22.262], [1.653, 4.298, 18.908], [1.628, 0.437, 19.086], [8.045, 4.197, 22.745], [2.012, 7.592, 18.901], [9.457, 9.445, 22.261], [1.358, 4.197, 24.267], [7.902, 4.175, 16.613], [4.755, 9.276, 19.969], [1.358, 0.695, 24.272], [6.614, 7.698, 24.271], [6.931, 9.445, 22.453], [5.458, 2.447, 23.843], [5.572, 3.946, 20.04], [5.008, 1.547, 12.679], [6.933, 5.948, 22.459], [5.465, 9.445, 23.844], [1.681, 9.447, 22.457], [4.208, 9.443, 22.262], [8.22, 0.849, 20.716], [9.458, 5.948, 22.259], [5.817, 5.859, 18.44], [2.8, 7.698, 22.745], [2.794, 0.697, 22.746], [9.504, 9.3, 14.166], [9.071, 0.144, 18.178], [1.684, 5.948, 22.451], [5.044, 0.386, 16.392], [0.208, 2.445, 23.845], [2.893, 0.866, 20.59], [8.05, 7.697, 22.746], [1.365, 7.695, 24.268], [3.086, 5.805, 18.677], [1.672, 1.053, 14.57], [0.596, 5.083, 14.866], [3.311, 2.714, 15.191], [4.384, 3.531, 13.083], [0.508, 9.095, 18.89], [0.621, 6.251, 19.223], [9.76, 2.549, 16.852], [3.24, 2.892, 18.508], [3.07, 9.442, 18.775], [8.716, 0.802, 13.847], [2.141, 7.662, 16.936], [0.648, 2.253, 18.665], [0.182, 1.33, 12.808], [8.632, 7.68, 20.452], [6.934, 0.147, 17.747], [10.152, 8.994, 16.46], [3.51, 9.207, 16.382], [5.237, 0.816, 19.382], [10.449, 3.949, 12.184], [3.365, -0.132, 13.712], [3.283, 7.547, 12.347], [5.914, 3.705, 14.684], [2.441, 0.768, 17.067]]}, "run_times": ["melt and quench of 2 cells with the learned potential PET-MAD, 64 runs (167 atoms): 2,068 to 5,262 s each on 4 vCPUs (AMD EPYC, Intel Xeon).", "r²SCAN relaxation in VASP, 128 runs (167 atoms): 1,281 to 13,931 s each on 16 vCPUs (AMD EPYC, Intel Xeon).", "HSE06 single point in VASP, 4 runs (167 atoms): 1,666 to 3,541 s each on 16 vCPUs (AMD EPYC, Intel Xeon)."]}